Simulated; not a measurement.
{"material": "amorphous Ca₀.₇Al₀.₃O₁.₁₅ on 4H-SiC", "family": "amorphous insulators on GaN and silicon carbide", "design": {"channel": "4H-SiC", "host": "Ca", "guest": "Al", "share": 0.3, "nitrogen": 0}, "what": "one cell of amorphous Ca₀.₇Al₀.₃O₁.₁₅", "formula": "Al16Ca38O62", "method": "Quenched from the melt with the learned potential PET-MAD, which also gave the vibrations, and relaxed with its cell in r²SCAN (our DFT code). The gap with vibrations is from one snapshot, so its difference from the gap at rest is noisy. A gap is at Γ. It passes over one filled level for every 20 anions, and up to as many empty ones that are spread over fewer than ten atoms. Our DFT code is version 0.2.0, and VASP is version 6.6.1, in our patched build r10. PET-MAD gives forces in two ways, as the gradient of its energy and by a quicker direct prediction, which needn't agree with it. This cell was quenched with the gradient, and the glasses in the method's own check against measurements with the direct forces. The optical permittivity is from r²SCAN in VASP.", "check_against_measurements": {"summary": "Barriers for holes were compared with 18 photoemission values from three groups, mostly of simple oxides on GaN. A change of insulator within one group's values was 0.63 eV off, against 1.03 eV for predicting no change, but among the metal oxides alone it was hardly better than predicting no change. Barriers for electrons failed the same check (1.6 eV off, no better than no change), and oxynitrides, the interface's own dipole and the other properties are unchecked.", "properties": {"barrier for holes": {"bar": "missed, with an error in a change of 0.63 eV, where 0.5 was allowed and predicting no change gives 1.03", "least_change_taken_as_resolved": "0.65 eV"}}, "failed": {"barrier for electrons": "an error in a change of 1.63 eV, against a bar of 0.50 and 1.60 for predicting no change"}}, "known_limit": "Against 12 measured cases on GaN and SiC, ten of this method's conduction edges were within about 0.8 eV, as often high as low. MgO's was about 3 eV too low, and that of an oxide of Al and Ti 1.5 eV too high. So a change in the barrier for electrons between insulators was no better than predicting none.", "caveats": ["By our own rule, a cell is partly crystallised if its cations' strongest Bragg peak is over half a perfect crystal's. Glassy ones have 0.15 to 0.4 of it, and some lie between.", "The hybrid's gaps of these glasses can miss those of real films by about 2 eV either way. Silica's is 9.9 eV against a measured 8.9 (Afanas'ev and Stesmans, 2000), and MgO's barriers on GaN are 2.3 eV for holes and 0.1 for electrons, against a measured 1.2 and 2.8 (Supardan and colleagues, 2019)."], "quench_ps": 13.8, "partly_crystallised": false, "density_g_cm3": 2.942, "optical_permittivity_zz": 3.04, "gap_ev": {"r2scan": 3.448, "hse06": 4.408, "dielectric_dependent_pbe0": 5.827, "dielectric_dependent_pbe0_with_vibrations": 5.711}, "cations": {"Al": {"anions_around": 4.0, "median_bond_angstrom": 1.769}, "Ca": {"anions_around": 5.737, "median_bond_angstrom": 2.391}}, "largest_force_left_ev_angstrom": 0.022, "structure_from_learned_potential": {"lattice_angstrom": [[11.942, 0.0, 0.0], [0.0, 11.942, 0.0], [0.0, 0.0, 11.942]], "sites_fractional": [["O", 0.3652, 0.7863, 0.9771], ["O", 0.1375, 0.6413, 0.1921], ["O", 0.8701, 0.6192, 0.3465], ["O", 0.6339, 0.7457, 0.5264], ["O", 0.2338, 0.5904, 0.9914], ["O", 0.5347, 0.4195, 0.578], ["Ca", 0.5531, 0.1453, 0.035], ["Ca", 0.9435, 0.6097, 0.1688], ["Ca", 0.516, 0.4519, 0.0955], ["Ca", 0.59, 0.4916, 0.4199], ["O", 0.9413, 0.7992, 0.1254], ["O", 0.0909, 0.7034, 0.844], ["O", 0.4512, 0.281, 0.1347], ["O", 0.3352, 0.9938, 0.7626], ["Ca", 0.1432, 0.0583, 0.3212], ["O", 0.2114, 0.1498, 0.1716], ["Ca", 0.6547, 0.9291, 0.5512], ["Ca", 0.5185, 0.9114, 0.9352], ["Ca", 0.7116, 0.7208, 0.355], ["Ca", 0.9654, 0.4212, 0.7076], ["O", 0.1846, 0.1724, 0.877], ["Ca", 0.054, 0.2947, 0.2131], ["Ca", 0.1851, 0.7645, 0.3326], ["Al", 0.9428, 0.6581, 0.8633], ["Ca", 0.2877, 0.2521, 0.0292], ["Ca", 0.7209, 0.3472, 0.8891], ["Al", 0.1754, 0.5778, 0.8557], ["O", 0.8959, 0.3251, 0.8458], ["O", 0.8914, 0.0473, 0.7052], ["Al", 0.6133, 0.9514, 0.2416], ["Al", 0.11, 0.2254, 0.5136], ["Ca", 0.3994, 0.2898, 0.5417], ["Ca", 0.2495, 0.822, 0.7983], ["O", 0.9001, 0.4179, 0.1838], ["Ca", 0.2433, 0.314, 0.7465], ["Ca", 0.6083, 0.2362, 0.2786], ["Al", 0.9598, 0.7007, 0.4272], ["O", 0.1153, 0.8749, 0.6633], ["O", 0.9245, 0.596, 0.7319], ["O", 0.6652, 0.5136, 0.7528], ["Ca", 0.7794, 0.85, 0.0317], ["O", 0.2309, 0.2013, 0.5971], ["Al", 0.6678, 0.4209, 0.6382], ["O", 0.3724, 0.0742, 0.9821], ["O", 0.4007, 0.4417, 0.3629], ["Al", 0.461, 0.0143, 0.6841], ["Ca", 0.9865, 0.1667, 0.8422], ["O", 0.707, 0.2656, 0.0967], ["O", 0.3021, 0.9578, 0.3578], ["Ca", 0.7669, 0.652, 0.6371], ["Ca", 0.6641, 0.613, 0.9128], ["Al", 0.3669, 0.6458, 0.9387], ["Al", 0.2283, 0.5429, 0.1317], ["O", 0.8004, 0.0151, 0.4681], ["O", 0.5799, 0.949, 0.7391], ["O", 0.9, 0.7555, 0.5499], ["O", 0.3707, 0.5756, 0.167], ["Ca", 0.4397, 0.4994, 0.728], ["O", 0.3231, 0.6616, 0.3998], ["O", 0.9971, 0.2945, 0.578], ["Ca", 0.0001, 0.3986, 0.9838], ["Ca", 0.9817, 0.9089, 0.8156], ["O", 0.0863, 0.6358, 0.4652], ["O", 0.0731, 0.0816, 0.4893], ["O", 0.4344, 0.323, 0.7849], ["O", 0.1687, 0.942, 0.9241], ["Ca", 0.8231, 0.1187, 0.0844], ["Al", 0.8205, 0.0832, 0.3395], ["Ca", 0.8381, 0.1859, 0.5748], ["O", 0.9179, 0.0219, 0.9473], ["O", 0.7001, 0.0712, 0.2494], ["O", 0.2903, 0.4421, 0.6172], ["O", 0.1942, 0.4007, 0.1342], ["Ca", 0.0759, 0.0585, 0.053], ["O", 0.9925, 0.2221, 0.053], ["Al", 0.9854, 0.8895, 0.229], ["O", 0.6168, 0.7668, 0.987], ["Ca", 0.8521, 0.4175, 0.3806], ["O", 0.4402, 0.1653, 0.3845], ["O", 0.9594, 0.5821, 0.9846], ["Ca", 0.462, 0.7789, 0.4562], ["O", 0.1219, 0.4473, 0.8265], ["O", 0.8268, 0.2259, 0.3747], ["O", 0.7015, 0.4824, 0.0403], ["Ca", 0.3189, 0.9841, 0.1448], ["O", 0.4979, 0.9475, 0.1504], ["Ca", 0.121, 0.7708, 0.043], ["O", 0.1298, 0.911, 0.1859], ["O", 0.4188, 0.9577, 0.5523], ["Al", 0.2668, 0.0499, 0.8832], ["O", 0.854, 0.7731, 0.8639], ["Ca", 0.5199, 0.7497, 0.137], ["O", 0.4792, 0.556, 0.9395], ["O", 0.9328, 0.0298, 0.2475], ["O", 0.3039, 0.6339, 0.7987], ["O", 0.0025, 0.8291, 0.3619], ["O", 0.6804, 0.0087, 0.9986], ["Ca", 0.3227, 0.2836, 0.2777], ["Al", 0.757, 0.3961, 0.1469], ["Ca", 0.059, 0.6969, 0.6412], ["Al", 0.5504, 0.2396, 0.7465], ["O", 0.6883, 0.8297, 0.214], ["Al", 0.4262, 0.0209, 0.4118], ["O", 0.4959, 0.1497, 0.6457], ["O", 0.6785, 0.4142, 0.2742], ["Ca", 0.2241, 0.0135, 0.5916], ["O", 0.6148, 0.1903, 0.8674], ["O", 0.7566, 0.4763, 0.5348], ["Ca", 0.958, 0.9418, 0.5448], ["Ca", 0.7322, 0.0423, 0.8252], ["Al", 0.4029, 0.5792, 0.3098], ["O", 0.549, 0.9405, 0.3779], ["O", 0.1529, 0.289, 0.385], ["Ca", 0.2219, 0.4974, 0.4629], ["O", 0.5355, 0.6459, 0.3148], ["O", 0.6884, 0.2842, 0.6862]]}, "structure_after_r2scan": {"lattice_angstrom": [[11.561, -0.064, 0.108], [-0.064, 11.885, 0.006], [0.108, 0.006, 12.106]], "sites_fractional": [["O", 0.3491, 0.7781, 0.9678], ["O", 0.1265, 0.6344, 0.1781], ["O", 0.8374, 0.6215, 0.3455], ["O", 0.6461, 0.7616, 0.533], ["O", 0.2464, 0.5655, 0.991], ["O", 0.5601, 0.4622, 0.5641], ["Ca", 0.5315, 0.1476, 0.0288], ["Ca", 0.9163, 0.6168, 0.1547], ["Ca", 0.5028, 0.4452, 0.0899], ["Ca", 0.6591, 0.544, 0.4221], ["O", 0.9493, 0.8023, 0.0978], ["O", 0.0923, 0.6931, 0.8651], ["O", 0.4327, 0.275, 0.1378], ["O", 0.3263, 0.0003, 0.7593], ["Ca", 0.1261, 0.0428, 0.3261], ["O", 0.1931, 0.1467, 0.1874], ["Ca", 0.6496, 0.9517, 0.5615], ["Ca", 0.5093, 0.9, 0.9577], ["Ca", 0.7552, 0.8075, 0.3826], ["Ca", 0.9397, 0.4195, 0.7109], ["O", 0.1765, 0.1751, 0.8693], ["Ca", 0.0367, 0.2835, 0.2244], ["Ca", 0.1793, 0.7444, 0.3223], ["Al", 0.9404, 0.6541, 0.8591], ["Ca", 0.2558, 0.2488, 0.0386], ["Ca", 0.706, 0.3585, 0.8848], ["Al", 0.1788, 0.5668, 0.8588], ["O", 0.8812, 0.3144, 0.8576], ["O", 0.8697, 0.0329, 0.6899], ["Al", 0.617, 0.9666, 0.236], ["Al", 0.1138, 0.2222, 0.5214], ["Ca", 0.4158, 0.3178, 0.5321], ["Ca", 0.2509, 0.8183, 0.7982], ["O", 0.8976, 0.4245, 0.1816], ["Ca", 0.2357, 0.311, 0.7316], ["Ca", 0.5833, 0.2444, 0.2756], ["Al", 0.9472, 0.6836, 0.4211], ["O", 0.115, 0.8666, 0.661], ["O", 0.9416, 0.601, 0.7249], ["O", 0.688, 0.5129, 0.7579], ["Ca", 0.7841, 0.8698, 0.0209], ["O", 0.2504, 0.2, 0.5795], ["Al", 0.6862, 0.4313, 0.6342], ["O", 0.3523, 0.0732, 0.9872], ["O", 0.3861, 0.4293, 0.3698], ["Al", 0.4634, 0.9983, 0.695], ["Ca", 0.9832, 0.1685, 0.8157], ["O", 0.6854, 0.3106, 0.0814], ["O", 0.2982, 0.9656, 0.3714], ["Ca", 0.7721, 0.6788, 0.6625], ["Ca", 0.6888, 0.6159, 0.9271], ["Al", 0.375, 0.6376, 0.9344], ["Al", 0.2271, 0.5336, 0.1346], ["O", 0.8023, 0.9995, 0.4449], ["O", 0.5629, 0.9191, 0.7654], ["O", 0.9024, 0.7519, 0.5421], ["O", 0.3712, 0.5653, 0.1798], ["Ca", 0.4445, 0.5045, 0.715], ["O", 0.3173, 0.6552, 0.4047], ["O", 0.0153, 0.2675, 0.6269], ["Ca", 0.988, 0.3955, 0.9883], ["Ca", 0.9792, 0.9058, 0.8129], ["O", 0.0739, 0.6164, 0.4494], ["O", 0.0693, 0.0795, 0.496], ["O", 0.4429, 0.3138, 0.7285], ["O", 0.1548, 0.9402, 0.9155], ["Ca", 0.8065, 0.1504, 0.0596], ["Al", 0.8316, 0.0826, 0.3251], ["Ca", 0.8478, 0.1801, 0.5654], ["O", 0.9049, 0.029, 0.9326], ["O", 0.7048, 0.0931, 0.2423], ["O", 0.2856, 0.4527, 0.6172], ["O", 0.1859, 0.3931, 0.1468], ["Ca", 0.0564, 0.0509, 0.0518], ["O", 0.9911, 0.2212, 0.0594], ["Al", 0.9866, 0.8763, 0.2142], ["O", 0.625, 0.7662, 0.9964], ["Ca", 0.8741, 0.4096, 0.3814], ["O", 0.4455, 0.1671, 0.3911], ["O", 0.8964, 0.5675, 0.9678], ["Ca", 0.4682, 0.7733, 0.4582], ["O", 0.1136, 0.4399, 0.8328], ["O", 0.8785, 0.2159, 0.3689], ["O", 0.6817, 0.5424, 0.1108], ["Ca", 0.3157, 0.9949, 0.1619], ["O", 0.4991, 0.9755, 0.1514], ["Ca", 0.1474, 0.7721, 0.0389], ["O", 0.1392, 0.8981, 0.1885], ["O", 0.4279, 0.9532, 0.557], ["Al", 0.2555, 0.0511, 0.8805], ["O", 0.8446, 0.7678, 0.8459], ["Ca", 0.5862, 0.7063, 0.1613], ["O", 0.4914, 0.5472, 0.9318], ["O", 0.939, 0.0179, 0.2337], ["O", 0.308, 0.6279, 0.7976], ["O", 0.9837, 0.8096, 0.3432], ["O", 0.6716, 0.0208, 0.996], ["Ca", 0.3048, 0.2797, 0.2857], ["Al", 0.7451, 0.4195, 0.1663], ["Ca", 0.073, 0.6856, 0.6251], ["Al", 0.5653, 0.231, 0.7291], ["O", 0.7068, 0.8503, 0.2128], ["Al", 0.4314, 0.0219, 0.4175], ["O", 0.5551, 0.1091, 0.6504], ["O", 0.6909, 0.3984, 0.303], ["Ca", 0.2311, 0.0089, 0.5836], ["O", 0.6066, 0.2007, 0.8632], ["O", 0.806, 0.4659, 0.5494], ["Ca", 0.9566, 0.9351, 0.5493], ["Ca", 0.7155, 0.0411, 0.8201], ["Al", 0.406, 0.568, 0.323], ["O", 0.557, 0.9434, 0.375], ["O", 0.1295, 0.3071, 0.4007], ["Ca", 0.2123, 0.485, 0.4595], ["O", 0.5359, 0.6456, 0.331], ["O", 0.6979, 0.2894, 0.6719]]}, "run_times": ["r²SCAN and HSE06 on the channel's crystal in our DFT code (8 atoms): 8 s on 16 vCPUs (Intel Xeon).", "melt and quench of the insulator on the channel with PET-MAD, 10 runs (294 atoms): 1,070 to 1,887 s each on 16 vCPUs (AMD EPYC, Intel Xeon).", "r²SCAN relaxation of the stack in our DFT code, 10 runs (390 atoms): 226 to 689 s each on 16 vCPUs (AMD EPYC, Intel Xeon).", "melt, quench and vibrations of the glass with PET-MAD, on its energy's gradient, 6 runs (116 atoms): 3,372 to 3,442 s each on 4 vCPUs (Intel Xeon).", "r²SCAN relaxation of the glass in our DFT code, 6 runs (116 atoms): 75 to 754 s each on 16 vCPUs (AMD EPYC, Intel Xeon).", "levels of the glass in our DFT code, once with HSE06 and twice with dielectric-dependent PBE0, 6 runs (116 atoms): 292 to 798 s each on 16 vCPUs (AMD EPYC, Intel Xeon)."]}